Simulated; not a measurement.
{"formula": "Ag3Au5", "space_group": "Pmm2", "property": "optical response and colour of a metal", "method": {"name": "r²SCAN", "program": "dft", "known_error": "In our tests on 21 metals, its reflectance near 633 nm missed the measured one by 4 percentage points in the median, but by 19 to 28 in copper, TiN and AuAl₂, and in an earlier test by 38 in VN."}, "notes": ["The spectrum is that of independent particles, without local fields or spin–orbit coupling. The free electrons' damping isn't calculated, but taken as 0.1 eV. The transitions between bands are smeared by 0.1 eV, and their lifetimes, which would smooth peaks and dips, are left out.", "A reflectance is a flat surface's at normal incidence, and the colour is that of its mirror reflection in daylight. They and ε are means over polarisations. The film is free-standing and has that mean ε, and the sunlight is AM1.5G. The sphere is far smaller than the wavelength, and a value for a range is a mean over photon energy. The dip is the lowest clear local minimum from 390 to 750 nm, and its place is only rough.", "r²SCAN puts the filled d bands of Ag and Au too high, so any transitions from them begin too low, in a true metal by some tenths of an eV.", "The lowest plasmon is taken as the first energy at which ε₁ rises through zero with an ε₂ under 2, or under 5 if that zero is sharp."], "caution": "The crystal's structure or ground state is in some doubt; see the notes after the results.", "structure": {"cell": {"a": 4.139, "b": 5.795, "c": 5.807}, "sites": [["Ag", "1a", 0, 0, 0], ["Ag", "2h", 0.5, 0.2495, 0.2495], ["Au", "1a", 0, 0, 0.4971], ["Au", "1b", 0, 0.5, 0.4961], ["Au", "1b", 0, 0.5, 1.0001], ["Au", "2h", 0.5, 0.2488, 0.7514]], "relaxed_in": "r²SCAN", "starting_structure": "a calculated one from the Alexandria database"}, "values": {"unscreened_plasma_energy_of_free_electrons_eV": 7.92, "least_unscreened_plasma_energy_over_polarisations_eV": 7.64, "polarisation_of_plasmon_and_onset": "none, as they are those of the mean ε", "lowest_plasmon_eV": null, "interband_onset_eV": null, "reflectance_percent": {"450 nm": 39, "550 nm": 83, "633 nm": 92, "650 nm": 92}, "permittivity_at_633_nm": {"ε1": -14, "ε2": 2.5}, "dip_in_reflectance": {"wavelength_nm": 460, "reflectance_percent": 39}, "interband_ε2": {"0.5 eV": 63, "0.75 eV": 31, "1 eV": 12, "1.25 eV": 6.0, "1.5 eV": 3.5, "2 eV": 1.6, "3 eV": 7.1, "5 eV": 4.4}, "plasmonic_quality_−ε1/ε2_at_633_nm": 5.7, "colour_CIELAB": {"L*": 91, "a*": 1, "b*": 36, "C*": 36}, "sunlight_absorbed_by_an_opaque_piece_percent": 18, "daylight_through_a_10_nm_film_percent": 63, "width_of_hyperbolic_range_eV": 0.0, "absorption_of_a_small_sphere_in_water_um2_per_um3": {"400 to 700 nm": 35, "700 to 1350 nm": 0.91}, "mean_interband_ε2_from_800_to_2500_nm": 20}, "ground_state": {"method": "r²SCAN", "program": "dft", "energy_above_hull_meV_per_atom": 9, "magnetic_order": "none"}, "notes_on_the_results": {"notes": ["The free electrons' plasma energy is 7.92 eV (7.6 along a, 8.4 along b and 7.7 along c). The mean ε₁ first rises through zero at 5.76 eV, but with an ε₂ of 3.6 that is too damped to count as a plasmon. With such a loss a zero counts only if its width is under a fifth of its energy, and this one's width is more than that energy. The mean ε has no plasmon up to 23 eV.", "Up to 8 eV, the mean ε₂ of the transitions between bands has a local peak of 7.1 at 3.0 eV. It is already over 1 at 0.3 eV, the lowest energy that is looked at, so no onset is given.", "At 633 nm, depending on the polarisation, it reflects 90% along a, 94% along b and 91% along c, a contrast of 4 points.", "Between 0.5 and 5 eV, a small sphere of it in water absorbs with its most prominent peak at 2.40 eV, where its cross-section for each volume is 86 μm² per μm³ and ε is −3.7 + 2.5i for the polarisation that absorbs most. The sphere's plasmon needs ε₁ near −3.5 and a small ε₂.", "From 5.69 eV to 5.81 eV, ε₁ is negative for one polarisation and positive for another. But to count as hyperbolic it has to be larger in size than ε₂ in both, and no such range is 0.05 eV wide. Within that stretch it comes nearest at 5.75 eV, where ε is 0.09 + 3.6i along a, −0.04 + 3.6i along b and −0.08 + 3.6i along c.", "The remaining notes are on the crystal's structure and ground state.", "Another structure of this formula, one from Alexandria in space group Cmmm, lies 9 meV per atom below the crystal."]}, "run_times": {"this_property": ["r²SCAN single point with independent-particle optics (8 atoms, 432 k-points, 120 bands, k·p interpolation between the k-points): 2.7 min on 4 vCPUs (Intel Xeon)."]}}